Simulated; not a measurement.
{"formula": "Y4AuAl12", "space_group": "Im-3m", "property": "relaxed structure and formation energy", "method": {"name": "r²SCAN", "program": "dft", "known_error": "On alloys and other crystals with few anions or none in our tests, it missed measured formation enthalpies by 0.05 eV per atom and volumes by 1.5% on average. Its competing phases and elements may have used one too. Put on one zero, their energies agreed within 0.13 meV per atom in nine of ten, but about one magnetic run in fifty ended in another state."}, "notes": ["A learned potential took the relaxation's first steps, and DFT finished it. No distortion of lower symmetry was looked for, except any that an order of spins or orbitals brings, so the crystal may be unstable against one.", "The values with spin–orbit coupling rest on a further run, with no atom moved. All the others leave it out.", "The hull is built from a list of measured and predicted phases of these elements, in the same method. Most of those were relaxed by a learned potential and then loosely by DFT, which in a few left the potential's cell as it was.", "In our tests the cohesive energies of 22 transition metals missed by 0.4 eV per atom on average, and a compound carries its elements' errors in proportion.", "The states at the Fermi level are averaged over about 0.1 eV.", "A label such as Al1 counts that element's sites, in the structure's order.", "The formation energy is relative to hcp Y (ferromagnetic in r²SCAN, unlike the real metal; the moments lower it by about 40 meV per atom), fcc Au and fcc Al.", "Our list of phases has no other structure of this formula, so none was compared."], "structure": {"cell": {"a": 8.661}, "sites": [["Y", "8c", 0.25, 0.25, 0.25], ["Au", "2a", 0, 0, 0], ["Al", "12d", 0.25, 0, 0.5], ["Al", "12e", 0.301, 0, 0]], "relaxed_in": "r²SCAN", "before_relaxation": {"source": "a calculated one from the Alexandria database", "space_group": "Im-3m", "cell": {"a": 8.698}, "sites": [["Y", "8c", 0.25, 0.25, 0.25], ["Au", "2a", 0, 0, 0], ["Al", "12d", 0.25, 0, 0.5], ["Al", "12e", 0.3008, 0, 0]]}}, "values": {"formation_energy_eV_per_atom": -0.503, "energy_above_hull_meV_per_atom": 19, "cohesive_energy_eV_per_atom": 4.21, "band_gap_eV": 0.0, "states_at_fermi_level_per_eV_per_atom": 0.31, "unenhanced_sommerfeld_coefficient_mJ_per_K2_per_mol_of_atoms": 0.73, "density_g_per_cm3": 4.48, "volume_Å3_per_atom": 19.11, "magnetic_order": "none", "formation_energy_with_spin_orbit_eV_per_atom": -0.508, "band_gap_with_spin_orbit_eV": 0.0, "states_at_fermi_level_with_spin_orbit_per_eV_per_atom": 0.31, "dimensions_of_bonding": 3, "is_polar": false, "nearest_neighbours_Å": {"Au–Al": 2.61, "Al–Al": 2.77, "Y–Al": 3.06}, "neighbours": {"Y": "12 Al (6 at 3.06 and 6 at 3.09 Å) [distorted cuboctahedron]", "Au": "6 Al at 2.61 Å [octahedron]", "Al1": "8 Al (4 at 2.77 and 4 at 3.06 Å) and 4 Y at 3.06 Å [cuboctahedron]", "Al2": "1 Au at 2.61 Å, 4 Al at 2.77 Å and 4 Y at 3.09 Å"}, "shortest_distances_of_other_pairs_Å": {"Y–Au": 3.75}, "lowest_mixture_of_other_formulas": [{"formula": "YAl3", "space_group": "P6_3/mmc", "share_of_atoms": 0.706, "formation_energy_eV_per_atom": -0.468, "structure_is_from": "the Materials Project"}, {"formula": "YAuAl3", "space_group": "I4mm", "share_of_atoms": 0.294, "formation_energy_eV_per_atom": -0.65, "structure_is_by_analogy": true}], "energy_above_that_mixture_meV_per_atom": 19}, "notes_on_the_results": {"notes": ["The relaxed crystal is itself among the listed phases, one from Alexandria.", "No moments survive from a start with parallel spins."]}, "run_times": {"relaxation_and_ground_state": ["The learned potential PET-MAD, first guess at the structure, which DFT may not use (17 atoms): 9 s on 4 vCPUs (Intel Xeon).", "r²SCAN single point, 4 runs (17 atoms): from 8 s (5×5×5 k-mesh, light settings) to 15 s (3×3×3 k-mesh, spin-polarised) on 4 vCPUs (AMD EPYC), summing to 50 s.", "r²SCAN relaxation (17 atoms, 5×5×5 k-mesh, 5 steps): 9 s on 16 vCPUs (AMD EPYC).", "r²SCAN single point with band energies (17 atoms, 6×6×6 k-mesh, bands at 47 k-points): 9 s on 16 vCPUs (AMD EPYC).", "r²SCAN single point with density of states (17 atoms, 4×4×4 k-mesh, 8×8×8 k-mesh for the density of states): 14 s on 4 vCPUs (AMD EPYC).", "r²SCAN+SOC single point with density of states (17 atoms, 4×4×4 k-mesh, 8×8×8 k-mesh for the density of states): 15 s on 16 vCPUs (AMD EPYC).", "Together these used 14 vCPU-minutes."]}}